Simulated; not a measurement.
{"formula": "SrP2TeO8", "space_group": "P2_1/c", "property": "relaxed structure and formation energy", "method": {"name": "r²SCAN", "program": "dft", "known_error": "On oxides and halides in our tests, it missed measured formation enthalpies by 0.07 eV per atom and volumes by 1% on average. Its competing phases and elements may have used any of our builds. Put on one zero, their energies agreed within 0.13 meV per atom in nine of ten, but about one magnetic run in fifty ended in another state."}, "notes": ["A learned potential took the relaxation's first steps, and DFT finished it. No distortion of lower symmetry was looked for, except any that an order of spins or orbitals brings, so the crystal may be unstable against one.", "The values with spin–orbit coupling rest on a further run, with no atom moved. All the others leave it out.", "The hull is built from a list of measured and predicted phases of these elements, in the same method. Most of those were relaxed by a learned potential and then loosely by DFT, which in a few left the potential's cell as it was.", "A label such as P1 counts that element's sites, in the structure's order.", "Our list of phases has no other structure of this formula, so none was compared.", "The gap in r²SCAN is typically 20 to 30% too narrow, by our tests.", "With spin–orbit coupling a gap in r²SCAN is usually too narrow, so it needn't be nearer the real one than the gap without."], "caution": "Some of these results are doubtful; see the notes after them.", "structure": {"cell": {"a": 10.566, "b": 7.234, "c": 8.355, "beta": 95.41}, "sites": [["Sr", "4e", 0.0906, 0.1614, 0.3151], ["P", "4e", 0.1493, 0.6643, 0.4636], ["P", "4e", 0.3499, 0.1163, 0.5677], ["Te", "4e", 0.3752, 0.677, 0.7524], ["O", "4e", 0.0657, 0.6661, 0.9436], ["O", "4e", 0.0932, 0.5032, 0.3681], ["O", "4e", 0.182, 0.6237, 0.6471], ["O", "4e", 0.2291, 0.2118, 0.5975], ["O", "4e", 0.2906, 0.7021, 0.4175], ["O", "4e", 0.3359, 0.0557, 0.387], ["O", "4e", 0.387, 0.5489, 0.1791], ["O", "4e", 0.4691, 0.2536, 0.0898]], "relaxed_in": "r²SCAN", "before_relaxation": {"source": "a calculated one from the Open Quantum Materials Database", "space_group": "P2_1/c", "cell": {"a": 10.509, "b": 7.154, "c": 8.268, "beta": 95.1}, "sites": [["Sr", "4e", 0.0892, 0.1597, 0.315], ["P", "4e", 0.1498, 0.664, 0.4644], ["P", "4e", 0.3489, 0.1234, 0.566], ["Te", "4e", 0.3785, 0.6772, 0.7487], ["O", "4e", 0.0649, 0.6642, 0.9454], ["O", "4e", 0.0934, 0.5011, 0.3667], ["O", "4e", 0.1824, 0.623, 0.651], ["O", "4e", 0.2246, 0.2141, 0.5963], ["O", "4e", 0.2935, 0.7011, 0.4214], ["O", "4e", 0.3369, 0.0618, 0.3829], ["O", "4e", 0.3906, 0.5417, 0.1807], ["O", "4e", 0.4667, 0.2399, 0.0888]]}}, "values": {"formation_energy_eV_per_atom": -2.346, "energy_above_hull_meV_per_atom": 0, "cohesive_energy_eV_per_atom": 5.14, "band_gap_eV": 4.81, "gap_is_direct": true, "least_direct_gap_eV": 4.81, "density_g_per_cm3": 4.23, "volume_Å3_per_atom": 13.24, "magnetic_order": "none", "formation_energy_with_spin_orbit_eV_per_atom": -2.34, "band_gap_with_spin_orbit_eV": 4.69, "least_direct_gap_with_spin_orbit_eV": 4.69, "dimensions_of_bonding": 3, "is_polar": false, "nearest_neighbours_Å": {"P–O": 1.49, "Te–O": 1.92, "Sr–O": 2.51}, "neighbours": {"Sr": "9 O at 2.51 to 2.88 Å [1 more O at 3.31 Å]", "P1 and P2": "4 O at 1.49 to 1.60 Å", "Te": "5 O at 1.92 to 2.18 Å", "O1": "1 P at 1.51 Å and 3 Sr (1 at 2.62, 1 at 2.72 and 1 at 2.88 Å)", "O2 and O4": "1 P at 1.49 to 1.50 Å and 2 Sr at 2.51 to 2.68 Å", "O3 and O6": "1 P at 1.57 Å, 1 Te at 2.09 to 2.18 Å (P–O–Te 118 to 138°) and 1 Sr at 2.71 to 2.72 Å", "O5, O7 and O8": "1 P at 1.54 to 1.60 Å and 1 Te at 1.92 to 2.08 Å (P–O–Te 121 to 154°)"}, "lowest_mixture_of_other_formulas": [{"formula": "P2Te2O9", "space_group": "Cc", "share_of_atoms": 0.542, "formation_energy_eV_per_atom": -1.753, "structure_is_from": "the Materials Project"}, {"formula": "Sr2P2O7", "space_group": "Pnma", "share_of_atoms": 0.458, "formation_energy_eV_per_atom": -3.023, "structure_is_from": "the Materials Project"}], "energy_above_that_mixture_meV_per_atom": -11}, "notes_on_the_results": {"notes": ["Through its 9 O, Sr shares edges with 5 Sr, 2 P and 1 Te, and corners with 5 P. Through its 4 O, P1 shares an edge with 1 Sr, and corners with 4 Sr and 2 Te. Through its 4 O, P2 shares an edge with 1 Sr, and corners with 1 Sr and 3 Te. Through its 5 O, Te shares an edge with 1 Sr, and corners with 5 P.", "The formation energy is relative to fcc Sr (ferromagnetic in r²SCAN, unlike the real metal; the moments lower that metal by about 8 meV per Sr atom), black P (measured enthalpies usually start from red P or else from white P, which lies higher), trigonal Te and O₂ molecules.", "The relaxed crystal is itself among the listed phases, one from OQMD.", "No moments survive from a start with parallel spins.", "The band gap is direct, at the zone-boundary point k = (0.5, 0, 0). Here k is in the reciprocal axes of the conventional cell.", "Its band edges weren't searched for again with spin–orbit coupling, so its gap with that may be too wide."]}, "run_times": {"relaxation_and_ground_state": ["The learned potential PET-MAD, first guess at the structure, which DFT may not use (48 atoms): 24 s on 4 vCPUs (AMD EPYC).", "r²SCAN single point, 2 runs (48 atoms): 17 s (18 k-points, spin-polarised) and 19 s (75 k-points) on 16 vCPUs (AMD EPYC).", "r²SCAN single point (48 atoms, 12 k-points): 22 s on 4 vCPUs (AMD EPYC).", "r²SCAN relaxation (48 atoms, 18 k-points, 6 steps): 18 s on 16 vCPUs (AMD EPYC).", "r²SCAN single point with band energies, 2 runs (48 atoms, 18 k-points): 10 s (bands at 5 k-points) and 29 s (bands at 46 k-points) on 16 vCPUs (AMD EPYC).", "r²SCAN+SOC single point with band energies (48 atoms, 12 k-points, bands at 11 k-points): 38 s on 16 vCPUs (AMD EPYC).", "Together these used 38 vCPU-minutes."]}}